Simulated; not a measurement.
{"formula": "Ge", "space_group": "Fd-3m", "property": "a dopant's or impurity's charge states, levels and formation energy", "of": {"defect": "interstitial Ru"}, "series": ["Guests between the atoms in Ge (Fd-3m)", "Ru between the atoms in different crystals"], "results": {"r²SCAN": {"method": {"name": "r²SCAN supercell at one k-point, searched from several starting structures in PBEsol, with more supplied afterwards, corrected for its size, and set against HSE06's band edges, with the energies of the states that are stable or nearly so from a larger supercell of 128 atoms at four k-points", "program": "VASP 6.6.1 for the supercells and the alignment of the band edges, and our DFT code for the host's permittivities, gap in HSE06 and competing phases, with our own scripts for the search, the relaxations and the size correction", "known_error": "As it's run here, against 10 measured levels of interstitials (all in Si or Ge), this method was 0.08 eV off on average, or 7% of the gap (18% at worst), where guessing mid-gap is 27% off. Any that it didn't find in the gap (2) count as at its edge. That passed our mark. As it's run here, against 33 measured levels of 4d and 5d metals on a site (21 in Si or Ge), this method was 0.18 eV off on average, or 14% of the gap (35% at worst), and mostly too high, where guessing mid-gap is 26% off. Any that it didn't find in the gap (5) count as at its edge. That passed our mark. For impurities of all sorts it missed our pass mark in Ge, since it lacked over a fifth of the levels and it often mistook the change from one guest to another: 29 levels were 24% of the gap off on average, and mostly too high. The tests of the method as it's run here weren't blind: the calculation, and our rules for which values count, were refined after results on those cases had been seen, though nothing was fitted to them. Formation energies were checked only for 8 interstitial 3d metals in Si, and were 0.43 eV (16%) from measured ones on average, and mostly too low.", "formation_energies": "They are VASP's, all lowered by 0.08 eV, which is our DFT code's difference from it on single points at a charge of 0, each with its own elements. That is because VASP's PAW files here are lighter."}, "values": {"host_band_gap_in_HSE06_eV": 0.76, "stable_charges": [0], "transition_levels": [], "formation_energy_with_fermi_level_at_valence_band_top_eV": {"+2": 4.0, "+1": 3.96, "0": 3.71, "-1": 4.48, "-2": 5.34}, "formation_energy_with_fermi_level_in_mid_gap_eV": 3.71, "growth_for_these_energies": {"favours_the_defect": "most", "chemical_potentials_from_elements_at_0_K_eV": {"Ru": -0.82}, "in_equilibrium_with": ["solid Ru₂Ge₃ from the Materials Project"]}, "unpaired_electrons": {"0": 2}}, "bader_charges": {"method": "Bader's partition of r²SCAN's density in our DFT code, on VASP's structures and spins, in units of e. They are usually much smaller than formal charges.", "by_the_cell's_charge": {"0": {"guest": -0.14, "nearest_neighbours": [{"element": "Ge", "count": 10, "mean_charge": -0.02, "in_the_perfect_crystal": 0.0}]}}}, "second_code": {"method": "Our DFT code repeated the stable states in r²SCAN as single points on VASP's structures and spins, with its own PAW files and its own energies of the elements. It then searched each for a lower electronic state, with the spin free and the atoms held. The structures, the band edges, any change in a larger supercell and any hydrogen-like estimate are taken from the first calculation, so those aren't checked.", "formation_energy_from_the_elements_in_mid_gap": {"VASP_eV": 2.96, "dft_eV": 2.89, "difference_as_percent": -2.6}, "search_by_charge": {"0": "It found no state more than 0.05 eV lower."}}}, "HSE06": {"method": {"name": "HSE06 supercell at one k-point, with the atoms relaxed from where r²SCAN left them after a search in PBEsol, and also from where the other hybrid did, and from the structures that were supplied afterwards, and corrected for its size, with r²SCAN's changes of energy in a larger supercell of 128 atoms at four k-points", "program": "Our DFT code, after the semilocal runs in VASP 6.6.1, with our own scripts for the search, the relaxations and the size correction", "known_error": "As it's run here, against 9 measured levels of interstitials (all in Si or Ge), this method was 0.13 eV off on average, or 12% of the gap (28% at worst), where guessing mid-gap is 26% off. Any that it didn't find in the gap (2) count as at its edge. That missed our pass mark, since it lacked over a fifth of the levels. It gave no value for 1 more. As it's run here, against 33 measured levels of 4d and 5d metals on a site (21 in Si or Ge), this method was 0.12 eV off on average, or 10% of the gap (32% at worst), and mostly too high, where guessing mid-gap is 26% off. Any that it didn't find in the gap (6) count as at its edge. That passed our mark. For impurities of all sorts it missed our pass mark in Ge, since it lacked over a fifth of the levels and it often mistook the change from one guest to another: 30 levels were 24% of the gap off on average, and mostly too high. The tests of the method as it's run here weren't blind: the calculation, and our rules for which values count, were refined after results on those cases had been seen, though nothing was fitted to them."}, "values": {"host_band_gap_eV": 0.76, "stable_charges": [0], "transition_levels": []}}, "DD-RSH-CAM": {"method": {"name": "DD-RSH-CAM supercell at one k-point, with the atoms relaxed from where r²SCAN left them after a search in PBEsol, and also from where the other hybrid did, and from the structures that were supplied afterwards, and corrected for its size, with r²SCAN's changes of energy in a larger supercell of 128 atoms at four k-points", "program": "Our DFT code, after the semilocal runs in VASP 6.6.1, with our own scripts for the search, the relaxations and the size correction", "known_error": "As it's run here, against 9 measured levels of interstitials (all in Si or Ge), this method was 0.23 eV off on average, or 20% of the gap (54% at worst), and mostly too high, where guessing mid-gap is 26% off. Any that it didn't find in the gap (2) count as at its edge. That missed our pass mark, since it lacked over a fifth of the levels. It gave no value for 1 more. As it's run here, against 31 measured levels of 4d and 5d metals on a site (21 in Si or Ge), this method was 0.17 eV off on average, or 13% of the gap (32% at worst), and mostly too high, where guessing mid-gap is 25% off. Any that it didn't find in the gap (6) count as at its edge. That passed our mark. It gave no value for 2 more. For impurities of all sorts it missed our pass mark in Ge, since it lacked over a fifth of the levels and it often mistook the change from one guest to another: 30 levels were 23% of the gap off on average, and mostly too high. The tests of the method as it's run here weren't blind: the calculation, and our rules for which values count, were refined after results on those cases had been seen, though nothing was fitted to them."}, "values": {"host_band_gap_eV": 0.71, "stable_charges": [0], "transition_levels": []}}}, "agreement": "The functionals r²SCAN, HSE06 and DD-RSH-CAM agree that this defect stays neutral, with no donor or acceptor level. These results aren't independent: they share the structures that were supplied, the hybrids otherwise start from r²SCAN's structures and spins, or from each other's, and try no other charge, and r²SCAN takes HSE06's band edges.", "formation_energy_from_the_elements_in_mid_gap": {"about": "The guest comes from its element at 0 K, and any atom that it replaces returns to its own, so no compound limits their chemical potentials. The Fermi level is in the middle of HSE06's gap, and each method has its own lowest charge there. The elements have r²SCAN's structures and magnetic orders in each method, but for weak moments and moves worth under 0.05 eV, and any change that r²SCAN found in a larger supercell is added in each. Unless it's noted otherwise, the r²SCAN and rev-vdW-DF2 values are VASP's, shifted by our DFT code's difference from it on single points in r²SCAN. The HSE06 value comes from the same code and supercells as its levels, with no dispersion forces. The rev-vdW-DF2 value comes from single points in VASP on r²SCAN's structures and spins, at each charge within 0.5 eV of the lowest in r²SCAN. HSE06's and rev-vdW-DF2's formation energies haven't been checked against measurements. HSE06's value rests on elemental Ru, and a hybrid is poorly suited to a metal with partly filled d bands.", "r²SCAN": {"program": "VASP, shifted towards our DFT code", "charge": 0, "energy_eV": 2.89}, "HSE06": {"program": "our DFT code", "charge": 0, "energy_eV": 2.5, "by_charge_with_fermi_level_at_valence_band_top_eV": {"0": 2.5}}, "rev-vdW-DF2": {"program": "VASP, shifted towards our DFT code", "charge": 0, "energy_eV": 3.01}, "agreement": {"on_the_sign": "they agree", "spread_eV": 0.51, "spread_as_percent_of_the_mean_size": 18}}, "explaining_quantities": {"about": "These are for the first supercell, and the charges that came out stable, except those whose energy is only an estimate. Each functional relaxes from the last one's structure, and stops once it's predicted to gain under 8 meV more (16 in r²SCAN, after its first step), so distances may be a few hundredths of an Å off its own minimum, or still the last one's. One k-point can split bonds that should be equal, by as much as 6% for a soft centre in a narrow gap, and so a splitting of that size doesn't show a real distortion. A guest's move off its site may be false too. Orbitals are Kohn–Sham ones at the supercell's one k-point, which misses the band edges, and count from that functional's own valence-band top with no correction for the cell's charge, so they aren't transition levels. The nearest atoms needn't all be bonded.", "host_band_edges_on_r²SCAN's_structure_with_the_mean_potentials_aligned": {"r²SCAN": {"valence_band_top_eV": 0.0, "conduction_band_bottom_eV": 0.39}, "HSE06": {"valence_band_top_eV": -0.14, "conduction_band_bottom_eV": 0.62}}, "host_static_permittivity_in_r²SCAN_principal_values": [17.6, 17.6, 17.6], "r²SCAN": {"moments_and_shares": "within VASP's atomic spheres", "by_charge": {"0": {"no_atom_moved_in_this_functional": true, "nearest_atoms_Å": {"Ge": [2.52, 2.52, 2.54, 2.55, 2.85, 2.85, 2.85, 2.85, 2.86, 2.86]}, "largest_move_of_a_host_atom_Å": 0.09, "the_cell's_moment_μB": 2, "moment_on_the_guest_μB": 1.34, "highest_filled_orbital": {"eV": 0.02, "percent_on_the_guest": 22}, "lowest_empty_orbital": {"eV": 0.67, "percent_on_the_guest": 52}}}}, "HSE06": {"moments_and_shares": "Hirshfeld's and Voronoi's, in our DFT code", "by_charge": {"0": {"nearest_atoms_Å": {"Ge": [2.52, 2.52, 2.55, 2.55, 2.84, 2.84, 2.85, 2.85, 2.86, 2.88]}, "largest_move_of_a_host_atom_Å": 0.08, "the_cell's_moment_μB": 2, "moment_on_the_guest_μB": 1.36, "highest_filled_orbital": {"eV": -0.08, "percent_on_the_guest": 12}, "lowest_empty_orbital": {"eV": 1.21, "percent_on_the_guest": 27}}}}, "DD-RSH-CAM": {"moments_and_shares": "Hirshfeld's and Voronoi's, in our DFT code", "by_charge": {"0": {"nearest_atoms_Å": {"Ge": [2.52, 2.53, 2.55, 2.55, 2.84, 2.84, 2.85, 2.85, 2.86, 2.88]}, "largest_move_of_a_host_atom_Å": 0.08, "the_cell's_moment_μB": 2, "moment_on_the_guest_μB": 1.47, "highest_filled_orbital": {"eV": -0.1, "percent_on_the_guest": 14}, "lowest_empty_orbital": {"eV": 1.19, "percent_on_the_guest": 19}}}}}, "structure": {"host": {"relaxed_in": "r²SCAN", "relaxed_by": "our DFT code", "origin_choice": 2, "cell": {"a": 5.676}, "sites": [["Ge", "8a", 0.125, 0.125, 0.125]], "starting_structure": "a measured one from the Crystallography Open Database"}, "defect_in_r²SCAN": {"supercell_vectors_Å": [[8.515, -8.515, 0.0], [8.515, 0.0, 8.515], [0.0, -8.515, 8.515]], "the_16_nearest_atoms_from_the_guest_by_charge_Å": {"0": [["Ge", 1.46, 1.45, -1.45], ["Ge", -1.46, -1.46, -1.45], ["Ge", -1.46, 1.46, 1.48], ["Ge", 1.47, -1.47, 1.47], ["Ge", 0.0, 2.84, -0.01], ["Ge", -2.85, 0.0, -0.01], ["Ge", 0.01, -0.01, -2.85], ["Ge", 0.01, -2.85, -0.01], ["Ge", 2.86, -0.01, -0.01], ["Ge", 0.01, 0.0, 2.86], ["Ge", -1.42, 1.42, -4.25], ["Ge", -1.42, 4.24, -1.42], ["Ge", -4.25, 1.42, -1.42], ["Ge", 1.43, 4.24, 1.43], ["Ge", 1.42, -1.43, -4.25], ["Ge", -4.25, -1.42, 1.43]]}}}, "notes": {"on all the methods": ["Charges from +4 to −2 were calculated, in a supercell of 54 atoms whose images lie 12.0 Å apart. There, at one mean-value k-point, away from Γ, VASP relaxed 93 defect structures with PBEsol, and then, with r²SCAN, the best at each charge that the defect held. A relaxation stops, often at its first step in the second functional, once it is predicted to gain under 4 meV more in the first or 8 meV in the second (16 after its first step), and that gain is counted. One that runs out of steps may have up to 50 meV left. The size correction (after Kumagai and Oba) uses a static permittivity of 17.6. Across a direct gap of only 0.35 eV that permittivity may be too large, and so the correction too small. Of the structures in PBEsol, 60 began from random places, at charges of +2, +1, 0, −1 and −2, and two of these came to no usable end. Where PBEsol left other forms near the best there, the lowest few were relaxed in r²SCAN too. Last, three in PBEsol began from the best structure of a nearby charge. That stage, with its finds carried to nearby charges, lowered the first supercell's own state by 0.06 eV at +1. Since the first supercell's size can decide between close structures, seven more of them, at charges of +2, 0 and −1, were relaxed in r²SCAN in a larger one too. No clearly lower state came of that. After all that, two more structures were supplied, since other runs of ours suggested a lower state or a further stable charge. At +1 and 0 there were two that we had reached by relaxations, at this charge or others, from a structure that a separate search of ours by DFT had found for the same defect in another supercell. Each was relaxed in r²SCAN in the first supercell and, if it was sound there, in the larger one, which decides. That lowered r²SCAN's own state by 0.40 eV at 0. At +1 it came to no usable end in r²SCAN. Each form that we had reached so was also tried in PBEsol at any nearby charge where it seemed promising, and only the best were supplied.", "But for what was supplied, only its likeliest places and some random ones were calculated, so a lower one may have been missed.", "A guest that takes a host atom's site, and leaves that atom between the others, can count as this defect too, but the search often misses such forms. The values aren't compared with those of the two as separate defects, which may cost less.", "Only the nearest neighbours are listed, so longer bonds may be left out.", "Every value leaves out spin–orbit coupling, which in r²SCAN narrows the host's gap by 0.09 eV (26%).", "The host was relaxed with its symmetry kept. On a coarser k-mesh that both codes took, VASP's gap with the supercell's PAW files differs from our DFT code's in HSE06 by −0.033 eV (−4.3%), and in DD-RSH-CAM by −0.028 eV (−4.0%).", "DD-RSH-CAM's share of exact exchange comes from the electronic permittivity in r²SCAN, and wasn't made self-consistent. Fitted to the screening in the random-phase approximation on r²SCAN's bands, its inverse range is 1.20 Å⁻¹.", "On r²SCAN's lattice Ge's conduction-band bottom lies at Γ in r²SCAN, and in HSE06 the valleys at Γ and L are level to within 0.01 eV. A shallow donor's estimate takes the mass at Γ, which is much lighter, so it is too shallow.", "The search can still miss a lower structure. In 91 settled defects of a random sample, twelve further random starting structures at each charge that they held lowered the least energy at some Fermi level by over 0.1 eV in 11, in r²SCAN's first supercell. The median of those falls was 0.4 eV (17% of the gap), and the largest 1.9 eV. Counting unstable charges too, 27 of 424 states fell by over 0.1 eV. This record's values include no such further random structures.", "At a charge of +1, the stage with random starts replaced the search's earlier state, for a gain of under 0.5 eV. That earlier state didn't go on to any larger supercell or hybrid, where it could be the lower. ", "To scale any error here, 0.1 eV is 13% of this crystal's gap in HSE06. The tests and other runs of ours that the methods' notes cite mostly used earlier builds of the programs."], "on r²SCAN": ["Aligned by the mean electrostatic potential, HSE06's valence-band top lies 0.14 eV below r²SCAN's, and its conduction-band bottom 0.23 eV above r²SCAN's, whose gap is 0.39 eV with the supercell's settings. Unless it is said below, a deep level stays put while those edges move, so its depth changes by that edge's shift.", "With r²SCAN, VASP also relaxed the states that are stable or nearly so in a larger supercell, of 128 atoms whose images lie 16.1 Å apart, and corrected them likewise. That changed their energies by +0.26 eV at +2, +0.02 eV at 0, +0.07 eV at −1 and +0.11 eV at −2. In that cell they and the perfect crystal were last relaxed with four k-points in place of one, which by itself changed their energies by up to 0.22 eV, except that a state with a trapped or a widely spread carrier kept one, and takes that change from a state without it. The results include those changes, while the structures are the first cell's. Any other charge takes the change of the nearest one that was repeated. Counting from the valence-band top, the first cell alone gave (0/−1) at 0.73 eV.", "The defect is neutral at every Fermi level, with no level in the gap. No positive state was found to be stable in the gap (though the crossing (+1/0) lies only 0.25 eV inside the valence band). No negative state was found to be stable in the gap (though the crossing (0/−1) lies only 0.02 eV inside the conduction band).", "At a charge of 0, with two unpaired electrons and 76% of the atoms' spin on one Ru, it has 10 Ge at 2.52 to 2.86 Å.", "At a charge of −2 it or the atoms near it can rearrange, but the best such structure that was found misses being stable by 0.12 eV where it comes nearest: it has 7 Ge at 2.40 to 2.58 Å.", "From its element at 0 K, whatever else that would form, it costs 0.82 eV less.", "Where Ru has a partly filled d or f shell, its levels are less sure, since r²SCAN misplaces such a shell.", "With the Fermi level at the valence-band top, the formation energy is 5.66 eV at a charge of +4 and 4.73 eV at +3. By these runs those charges are never stable, and in a larger cell the defect may not keep them.", "At a charge of +2 and +1, where it isn't stable, the last carriers may be the band's own, which only so small a cell holds near the defect.", "The chemical potentials rest on energies at 0 K in r²SCAN, by our DFT code, of the elements, the host and any competing phases, each relaxed within its symmetry and searched for lower magnetic states in small cells. Those phases were picked from lists of known and predicted crystals by earlier calculations and learned potentials' estimates, so one may have been missed. Unmeasured cells that seem to be only the host with a little of the guest weren't counted."], "on HSE06": ["Our DFT code then relaxed the perfect cell and eleven of the defect's structures in HSE06, on the same lattice. The perfect cell's atoms hardly moved. The valence-band top is the perfect cell's highest level, moved by HSE06's step from its k-point to the true top, and the gap of 0.8 eV is HSE06's by our DFT code.", "At each structure's end our DFT code searched for a lower electronic state, with the net spin free. The atoms were held in that search, so it can miss a state that is lower only once they have moved. For the states that count it found none more than 0.03 eV lower.", "At a charge of 0 the defect was also relaxed from the structure and spin that it has in DD-RSH-CAM, which gave no clearly lower state that it holds tightly. Last, this hybrid relaxed the defect straight from each supplied structure. At 0 that gave the state that counts, whose gain on relaxing is from there. At +1 that gave no clearly lower state that is counted.", "With r²SCAN, VASP also relaxed the states that are stable or nearly so in a larger supercell, of 128 atoms whose images lie 16.1 Å apart, and corrected them likewise. That changed their energies by +0.26 eV at +2, +0.02 eV at 0, +0.07 eV at −1 and +0.11 eV at −2. In that cell they and the perfect crystal were last relaxed with four k-points in place of one, which by itself changed their energies by up to 0.22 eV, except that a state with a trapped or a widely spread carrier kept one, and takes that change from a state without it. HSE06 wasn't run in that cell, and its energies at those charges are given the same changes. Any other charge takes the change of the nearest one that was repeated.", "The defect is neutral at every Fermi level, with no level found in the gap. No positive state was found to be stable in the gap (though the crossing (+1/0) lies only 0.25 eV inside the valence band). No negative state was found to be stable in the gap (though the crossing (0/−1) lies only 0.18 eV inside the conduction band).", "Counting from the valence-band top, the study from r²SCAN's energies, in the same gap, has no level in the gap.", "At a charge of 0, with two unpaired electrons and 68% of the atoms' spin on one Ru, it has 10 Ge at 2.52 to 2.88 Å.", "At a charge of −2 it can rearrange, but the best such structure that was found misses being stable by 0.41 eV where it comes nearest: it has 7 Ge at 2.39 to 2.58 Å.", "The defect's own relaxation in HSE06 gained 0.01 eV at +4, 0.01 eV at +3, 0.01 eV at +2, 0.02 eV at +1, 0.01 eV at 0, 0.05 eV at −1 and 0.01 eV at −2.", "Where Ru has a partly filled d or f shell, its levels are less sure, since its starting structures and spins come mostly from semilocal functionals, and a hybrid too can misplace such a shell."], "on DD-RSH-CAM": ["Our DFT code then relaxed the perfect cell and eleven of the defect's structures in DD-RSH-CAM, on the same lattice. The perfect cell's atoms hardly moved. The valence-band top is the perfect cell's highest level, moved by DD-RSH-CAM's step from its k-point to the true top, and the gap of 0.7 eV is DD-RSH-CAM's by our DFT code. DD-RSH-CAM's share of exact exchange falls from 100% at short range to 6% at long range, which is the inverse of the crystal's electronic permittivity, and is half way between at 0.4 Å.", "At each structure's end our DFT code searched for a lower electronic state, with the net spin free. The atoms were held in that search, so it can miss a state that is lower only once they have moved. At a charge of +4 it found a state 0.12 eV lower, with a net moment of 4.0 μB, which isn't counted, since a carrier is in a band or a wide orbital there, which gains too much by exchange with itself in so small a cell.", "At a charge of 0 the defect was also relaxed from the structure and spin that it has in HSE06, which gave no clearly lower state that it holds tightly. Last, this hybrid relaxed the defect straight from each supplied structure. At 0 that gave the state that counts, whose gain on relaxing is from there. At +1 that came to no usable end.", "With r²SCAN, VASP also relaxed the states that are stable or nearly so in a larger supercell, of 128 atoms whose images lie 16.1 Å apart, and corrected them likewise. That changed their energies by +0.26 eV at +2, +0.02 eV at 0, +0.07 eV at −1 and +0.11 eV at −2. In that cell they and the perfect crystal were last relaxed with four k-points in place of one, which by itself changed their energies by up to 0.22 eV, except that a state with a trapped or a widely spread carrier kept one, and takes that change from a state without it. DD-RSH-CAM wasn't run in that cell, and its energies at those charges are given the same changes. Any other charge takes the change of the nearest one that was repeated.", "The defect is neutral at every Fermi level, with no level found in the gap. No positive state was found to be stable in the gap (though the crossing (+2/0) lies only 0.19 eV inside the valence band). No negative state was found to be stable in the gap (though the crossing (0/−1) lies only 0.27 eV inside the conduction band).", "Counting from the valence-band top, the study from r²SCAN's energies, in HSE06's gap of 0.8 eV, has no level in the gap.", "At a charge of 0, with two unpaired electrons and 74% of the atoms' spin on one Ru, it has 10 Ge at 2.52 to 2.88 Å.", "At a charge of −2 it can rearrange, but the best such structure that was found misses being stable by 0.59 eV where it comes nearest: it has 7 Ge at 2.39 to 2.57 Å.", "In DD-RSH-CAM some of the charge is in a band at a charge of +3, so that state is left out.", "The defect's own relaxation in DD-RSH-CAM gained 0.01 eV at +4, 0.02 eV at +2, 0.01 eV at 0, 0.11 eV at −1 and 0.02 eV at −2.", "Where Ru has a partly filled d or f shell, its levels are less sure, since its starting structures and spins come mostly from semilocal functionals, and a hybrid too can misplace such a shell.", "These further numbers aren't settled. A state at a charge of +1 isn't counted, since a carrier is held only weakly or loosely, and a distortion that wasn't calculated might trap it. If it is counted, then by DD-RSH-CAM's own states, at +4, +3, +2, +1, 0, −1 and −2, the uncounted state at a charge of +1 misses being stable by 0.40 eV. The energy of so spread a hole depends on the cell. At its one k-point, the perfect crystal's highest filled level lies 0.26 eV below the valence-band top, and the hole gains up to 0.10 eV by exchange with itself."]}, "run_times": ["HSE06 single point, with a search for lower states, in our DFT code (54 atoms): 199 s on 8 vCPUs (AMD EPYC).", "HSE06 relaxation, with a search for lower states, in our DFT code (54 atoms): 86 s on 8 vCPUs (AMD EPYC).", "HSE06 band edges of the host in our DFT code (2 atoms): 5 s on 16 vCPUs (AMD EPYC).", "HSE06 relaxation, with a search for lower states, in our DFT code, 7 runs (55 atoms): 13 to 33 s each on one H200.", "HSE06 relaxation, with a search for lower states, in our DFT code, 4 runs (55 atoms): 21 to 34 s each on one H100.", "DD-RSH-CAM single point, with a search for lower states, in our DFT code (54 atoms): 235 s on 8 vCPUs (AMD EPYC).", "DD-RSH-CAM relaxation, with a search for lower states, in our DFT code (54 atoms): 99 s on 8 vCPUs (AMD EPYC).", "DD-RSH-CAM band edges of the host in our DFT code (2 atoms): 5 s on 16 vCPUs (AMD EPYC).", "DD-RSH-CAM relaxation, with a search for lower states, in our DFT code, 9 runs (55 atoms): 21 to 57 s each on one H200.", "DD-RSH-CAM relaxation, with a search for lower states, in our DFT code, 2 runs (55 atoms): 31 to 50 s each on one H100.", "HSE06 single point of a reference in our DFT code (2 atoms): 35 s on 8 vCPUs (AMD EPYC).", "r²SCAN single point, with a search for lower states, in our DFT code, 2 runs (54 to 55 atoms): 52 to 163 s each on 8 vCPUs (AMD EPYC, AMD EPYC 9755).", "r²SCAN single point of a reference in our DFT code (2 atoms): 6 s on 8 vCPUs (AMD EPYC)."]}